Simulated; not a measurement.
{"formula": "CeRu4Sn6", "space_group": "I-42m", "property": "Mössbauer parameters", "of": {"nucleus": "119Sn"}, "method": {"name": "r²SCAN", "program": "dft", "known_error": "In our tests its isomer shifts missed 27 measured ones by 0.12 mm/s on average, and its splittings were typically a quarter off, and too large for tin(II)."}, "notes": ["The parameters are for atoms at rest. Velocities are for the γ ray of 23.87 keV. The splitting has the sign of eQVzz, for the excited level's tabulated quadrupole moment Q of −132 mb (Stone, IAEA, INDC(NDS)-0833, 2021). A site's number counts its element's sites in the structure's order.", "The hyperfine field rests on the calculated magnetic order, leaves out its orbital and dipolar parts, and isn't given as a value. At Sb in Pd₂MnSb it was 15% too large (Phys. Rev. C 13, OSTI 7362589).", "The isomer shift is against CaSnO₃ or SnO₂, from the density at the nucleus by a straight line that is fitted to the measured shifts of 27 sites. How well it ranks similar crystals hasn't been tested.", "Spin–orbit coupling is left out, which can move the gradients at and beside Ce and Sn. In our tests it moved some heavy elements' by next to nothing, and Bi's in Bi₂Se₃ by over half.", "The gradients are those of the magnetic state, whose order, uneven filling of the orbitals or slight distortion can give a site a gradient or an asymmetry that the structure's symmetry forbids.", "The remaining notes are on the crystal's structure and ground state.", "r²SCAN leaves the 4f electron of trivalent Ce at the Fermi level, which can make an insulator a metal. A partly filled 4f shell has several states in r²SCAN, and a calculation can end in one that is up to 0.1 eV per atom above the lowest.", "r²SCAN can give a metal moments that are too large, or that the real one lacks, and can choose the wrong order."], "structure": {"cell": {"a": 6.892, "c": 9.803}, "sites": [["Ce", "2a", 0, 0, 0], ["Ru", "8i", 0.1747, 0.1747, 0.4223], ["Sn", "4c", 0, 0.5, 0], ["Sn", "8i", 0.1755, 0.1755, 0.7042]], "relaxed_in": "r²SCAN", "starting_structure": "a calculated one from the Materials Project"}, "values": {"sites": {"Sn1": {"isomer_shift_mm_per_s": 1.8, "quadrupole_splitting_mm_per_s": -2.11, "Vzz_1e21_V_per_m2": 23.9, "asymmetry": 0.62, "Vzz_axis": "along c", "contact_hyperfine_field_T": null}, "Sn2": {"isomer_shift_mm_per_s": 1.92, "quadrupole_splitting_mm_per_s": 2.23, "Vzz_1e21_V_per_m2": -26.9, "asymmetry": 0.1, "Vzz_axis": "towards a neighbouring Ru", "contact_hyperfine_field_T": null}}, "mean_isomer_shift_mm_per_s": 1.88}, "ground_state": {"method": "r²SCAN", "program": "dft", "energy_above_hull_meV_per_atom": 0, "magnetic_order": "antiferromagnetic"}, "notes_on_the_results": {"notes": ["At Sn1 the calculation gives a contact hyperfine field of size 0.8 T.", "At Sn2 the calculation gives a contact hyperfine field of size 0.3 T.", "By Löwdin's projections, Sn1's valence shell holds 1.34 s and 2.57 p electrons, of which the p orbital along the axis of Vzz holds 0.71 electrons, and the two across it 0.93 each on average; Sn2's valence shell holds 1.40 s and 2.55 p electrons, of which the p orbital along the axis of Vzz holds 1.01 electrons, and the two across it 0.77 each on average. These counts move charge from anions to cations, so they compare only between sites with like neighbours, and to about 0.03 electron. In our tests such counts followed large changes of a gradient, but not always those of about 10%. In a few test crystals an s electron was worth about +3.6 mm/s of shift, and a p electron −0.4."]}, "run_times": {"this_property": ["r²SCAN single point with electric field gradients, 2 runs (22 atoms, spin-polarised): 2.3 min (245 k-points) and 3.4 min (392 k-points) on 16 vCPUs (AMD EPYC).", "r²SCAN single point (22 atoms, 200 k-points, spin-polarised): 2.1 min on 16 vCPUs (AMD EPYC).", "Together these used 2.1 vCPU-hours."]}}